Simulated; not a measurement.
{"material": "amorphous Zr₅₃Hf₄₇ oxide", "family": "amorphous high-κ oxides", "design": {"base": "Zr", "second": "Hf", "second_percent": 47, "third": null, "third_percent": 0, "fourth": null, "fourth_percent": 0, "nitrogen": 0}, "nominal_atomic_percent": {"Hf": 15.67, "O": 66.67, "Zr": 17.67}, "method": "One cell of this glass, which learned potentials quenched from the melt and DFT then relaxed. One cell's values scatter about the glass's. Springs kept the hot anions from pairing. So fast a quench leaves more disorder than a real glass has, and the composition may really crystallise or unmix. VASP then calculated the cells in r²SCAN+rVV10 at one k-point, without spin. A cell counts as relaxed if no force is over 0.15 eV/Å. A learned potential proposes how the ions follow a strain or a field, and directions in which it slides are pinned. That can leave one cell's modulus a fifth too high. The moduli are Voigt's averages, an upper bound. Neighbours are counted within 1.32 times the cation's usual distance to its three nearest anions, and their means are over the cations. The mean bond length averages each kind of bond's median. The formation energy is from the elements' crystals and molecules, whose runs had their own cutoff and k-meshes, with no correction. The electrons' responses are plain r²SCAN's. The spectrum is of independent electrons on a finer mesh, with the empty bands raised by HSE06's shift. Tauc's line is fitted where α is 30,000 to 200,000 per cm, and no gap is given where it ends well below the cells' lowest transitions. The index is at 633 nm, from ε∞ in a finite field, with that spectrum's dispersion.", "check_against_measurements": {"summary": "Against measurements on dense films and bulk glasses of oxides and oxynitrides, this method's mean error, and its root-mean-square error in a change, were: density 1% low and 5% (45 cases); Young's modulus 18% low and 21% (29 cases); index 1% high and 3% (34 cases); dielectric constant κ 3% low and 37% (76 cases); Tauc gap 13% low and 23% (31 cases, and 1 with no value). Over amorphous materials of all sorts, they were 1% high and 2% for 50 bond lengths, and 1% high and 13% for 53 coordination numbers. No formation energy or thermal conductivity was compared.", "properties": {"density": {"bar": "met", "least_change_taken_as_resolved": "12%"}, "Young's modulus": {"bar": "missed, with an error in a change of 21% (23% among films), against a bar of 11% and 64% for predicting no change", "least_change_taken_as_resolved": "26%"}, "refractive index": {"bar": "missed, with an error in a change of 4.1% among films, against a bar of 3.5% and 19% for predicting no change", "least_change_taken_as_resolved": "7%"}, "dielectric constant κ": {"bar": "missed, with an error in a change of 37% (45% among films), against a bar of 15% and 90% for predicting no change", "least_change_taken_as_resolved": "57%"}, "Tauc gap": {"bar": "missed, with an error in a change of 23%, against a bar of 9% and 39% for predicting no change", "least_change_taken_as_resolved": "26%"}, "mean bond length": {"bar": "missed, with an error in a change of 2.7% among films, against a bar of 2% and 22% for predicting no change", "least_change_taken_as_resolved": "4%"}, "mean coordination number": {"bar": "missed, with an error in a change of 13% (15% among films), against a bar of 10% and 69% for predicting no change", "least_change_taken_as_resolved": "17%"}}}, "known_limit": "In the comparison with measurements, five of nine films with much La or Zr had a calculated κ of 1.6 to 1.8 times the measured one, though two of LaLuO₃ had a third too little. So a rise in κ that comes from adding either may not be real.", "atoms_in_the_cell": {"Hf": 16, "O": 68, "Zr": 18}, "density_g_per_cm3": 7.523, "youngs_modulus_gpa": 140.855, "mean_coordination": 6.559, "mean_bond_length_angstrom": 2.119, "formation_energy_ev_per_atom": -3.704, "static_dielectric_constant": 22.801, "refractive_index": 2.17, "tauc_gap_ev": 5.361, "bulk_modulus_gpa": 159.024, "shear_modulus_gpa": 52.077, "electronic_dielectric_constant": 4.559, "hse06_gap_between_levels_at_gamma_ev": 5.137, "failures": [], "structure_from_the_learned_potential": {"cubic_cell_side_angstrom": 10.737, "positions_angstrom": {"Hf": [[3.161, 7.305, 1.869], [5.441, 6.975, 8.127], [10.137, 6.777, 2.091], [6.497, 5.692, 0.974], [3.901, 4.572, 3.854], [3.504, 0.086, 1.824], [6.124, 1.226, 4.56], [3.306, 4.009, 0.7], [6.787, 4.116, 5.601], [2.639, 7.121, 6.126], [5.578, 7.406, 4.363], [8.106, 9.537, 7.263], [0.915, 3.865, 5.773], [5.503, 1.282, 7.938], [6.627, 4.076, 8.932], [9.151, 1.658, 5.542]], "O": [[1.584, 2.714, 0.723], [7.465, 7.67, 5.168], [2.383, 3.062, 4.307], [6.58, 5.298, 7.275], [3.751, 0.767, 8.869], [4.799, 4.786, 1.869], [1.747, 8.225, 9.926], [9.865, 3.311, 6.65], [8.338, 2.969, 8.842], [4.698, 0.75, 6.15], [10.495, 4.827, 2.497], [3.004, 5.025, 5.753], [4.752, 7.488, 6.222], [1.334, 0.03, 5.477], [8.43, 5.095, 4.807], [5.872, 2.408, 9.763], [3.93, 8.804, 0.778], [6.113, 9.176, 3.479], [2.215, 10.725, 0.222], [9.842, 7.772, 0.35], [9.261, 6.025, 7.63], [0.436, 5.694, 5.22], [1.236, 7.519, 2.188], [5.376, 10.715, 0.896], [9.486, 9.208, 8.956], [1.801, 0.889, 3.013], [9.757, 7.857, 3.73], [5.788, 5.419, 4.387], [10.717, 9.855, 1.828], [8.166, 5.987, 2.128], [5.174, 3.076, 4.643], [8.111, 9.393, 1.936], [10.628, 5.665, 9.896], [2.886, 9.266, 3.007], [10.612, 2.679, 4.446], [5.129, 3.284, 7.529], [7.056, 7.545, 0.025], [7.096, 2.173, 6.469], [1.177, 10.518, 8.716], [5.426, 5.446, 9.834], [4.375, 0.746, 3.633], [9.539, 0.465, 7.185], [7.152, 3.714, 1.452], [5.49, 7.163, 2.118], [7.143, 0.18, 8.401], [2.804, 8.973, 7.331], [3.442, 6.142, 8.058], [2.8, 6.005, 0.227], [7.477, 10.559, 5.501], [7.882, 0.982, 0.173], [7.079, 1.033, 2.707], [4.971, 8.625, 9.011], [7.331, 7.855, 8.048], [2.937, 3.426, 9.487], [10.307, 0.623, 10.687], [3.563, 6.722, 3.891], [9.724, 2.436, 2.063], [7.996, 5.255, 9.948], [2.329, 2.471, 6.739], [7.825, 2.721, 4.305], [4.13, 2.177, 1.293], [0.067, 2.408, 9.024], [1.176, 4.646, 7.791], [9.572, 0.122, 3.969], [9.648, 8.732, 6.187], [0.985, 7.328, 7.477], [2.378, 4.52, 2.422], [1.408, 8.304, 5.134]], "Zr": [[8.185, 9.232, 3.997], [1.641, 6.332, 9.215], [6.212, 8.922, 1.294], [3.268, 9.55, 9.287], [8.722, 7.113, 9.489], [9.049, 1.121, 9.174], [8.647, 4.047, 2.868], [2.921, 1.216, 5.06], [9.493, 6.643, 5.7], [1.78, 1.63, 9.702], [0.988, 9.595, 3.6], [9.961, 4.244, 8.562], [0.26, 9.449, 10.571], [6.185, 1.876, 1.017], [0.781, 9.44, 7.009], [0.99, 2.914, 2.643], [9.128, 0.541, 1.775], [3.296, 4.024, 7.605]]}}, "structure_relaxed_by_dft": {"cubic_cell_side_angstrom": 10.723, "positions_angstrom": {"Hf": [[3.161, 7.308, 1.882], [5.428, 6.972, 8.109], [10.125, 6.764, 2.072], [6.489, 5.688, 0.989], [3.895, 4.56, 3.856], [3.496, 0.096, 1.818], [6.115, 1.204, 4.548], [3.298, 4.016, 0.695], [6.763, 4.096, 5.603], [2.628, 7.114, 6.105], [5.575, 7.397, 4.361], [8.095, 9.516, 7.251], [0.91, 3.85, 5.779], [5.506, 1.279, 7.922], [6.601, 4.08, 8.936], [9.143, 1.648, 5.53]], "O": [[1.587, 2.713, 0.713], [7.456, 7.657, 5.166], [2.372, 3.059, 4.305], [6.552, 5.288, 7.274], [3.748, 0.768, 8.848], [4.788, 4.782, 1.881], [1.751, 8.212, 9.911], [9.846, 3.292, 6.648], [8.311, 2.978, 8.829], [4.7, 0.732, 6.139], [10.487, 4.822, 2.49], [2.998, 5.013, 5.75], [4.745, 7.48, 6.215], [1.333, 0.041, 5.475], [8.419, 5.077, 4.814], [5.852, 2.402, 9.744], [3.94, 8.79, 0.765], [6.107, 9.176, 3.484], [2.212, 10.712, 0.212], [9.824, 7.776, 0.342], [9.244, 6.01, 7.622], [0.455, 5.682, 5.218], [1.232, 7.511, 2.176], [5.363, 10.71, 0.888], [9.475, 9.186, 8.913], [1.806, 0.886, 3.01], [9.753, 7.833, 3.72], [5.781, 5.406, 4.387], [10.709, 9.842, 1.816], [8.163, 5.981, 2.135], [5.153, 3.058, 4.644], [8.108, 9.373, 1.935], [10.617, 5.657, 9.903], [2.887, 9.248, 2.987], [10.584, 2.683, 4.431], [5.133, 3.28, 7.515], [7.044, 7.542, 0.031], [7.077, 2.158, 6.466], [1.176, 10.509, 8.7], [5.411, 5.442, 9.85], [4.369, 0.742, 3.618], [9.536, 0.452, 7.169], [7.131, 3.714, 1.466], [5.477, 7.156, 2.131], [7.135, 0.171, 8.383], [2.797, 8.948, 7.324], [3.446, 6.129, 8.049], [2.794, 6.004, 0.232], [7.485, 10.556, 5.486], [7.866, 0.988, 0.162], [7.076, 1.023, 2.7], [4.982, 8.629, 8.993], [7.316, 7.836, 8.031], [2.949, 3.431, 9.473], [10.283, 0.617, 10.662], [3.554, 6.72, 3.903], [9.708, 2.435, 2.049], [7.978, 5.252, 9.959], [2.323, 2.463, 6.74], [7.806, 2.704, 4.308], [4.126, 2.181, 1.294], [0.06, 2.405, 9.01], [1.176, 4.639, 7.787], [9.582, 0.117, 3.96], [9.623, 8.722, 6.154], [0.964, 7.317, 7.465], [2.372, 4.523, 2.427], [1.404, 8.303, 5.126]], "Zr": [[8.191, 9.216, 3.993], [1.643, 6.321, 9.202], [6.198, 8.918, 1.297], [3.27, 9.537, 9.274], [8.701, 7.111, 9.479], [9.035, 1.128, 9.149], [8.64, 4.037, 2.878], [2.924, 1.213, 5.053], [9.487, 6.628, 5.694], [1.788, 1.63, 9.673], [0.977, 9.589, 3.588], [9.94, 4.238, 8.562], [0.265, 9.435, 10.545], [6.18, 1.875, 1.011], [0.766, 9.428, 6.993], [0.987, 2.926, 2.631], [9.119, 0.537, 1.763], [3.302, 4.023, 7.587]]}}, "run_times": ["melt and quench on the learned potential PET-MAD-S 1.6 (with VASP's single points, to correct its pressure), 6 runs (102 atoms): 5,596 to 9,571 s each on 4 vCPUs (AMD EPYC).", "r²SCAN+rVV10 relaxation in VASP, 6 runs (102 atoms): 325 to 470 s each on 16 vCPUs (AMD EPYC, Intel Xeon).", "r²SCAN response to a field in VASP, 4 runs (102 atoms): 915 to 2,223 s each on 16 vCPUs (AMD EPYC, Intel Xeon).", "r²SCAN+rVV10 force constants in VASP, 4 runs (102 atoms): 499 to 1,053 s each on 16 vCPUs (AMD EPYC, Intel Xeon).", "r²SCAN+rVV10 elastic constants in VASP, 6 runs (102 atoms): 938 to 2,240 s each on 16 vCPUs (AMD EPYC, Intel Xeon).", "HSE06 levels in VASP, 4 runs (102 atoms): 191 to 366 s each on 16 vCPUs (AMD EPYC, Intel Xeon).", "r²SCAN optical spectrum in VASP, 4 runs (102 atoms): 619 to 1,322 s each on 16 vCPUs (AMD EPYC, Intel Xeon)."]}